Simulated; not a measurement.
{"formula": "Ba3PaV2O9", "space_group": "Cm", "property": "Bader charges", "method": {"name": "r²SCAN+U (U = 1 eV on V), with Bader's analysis of the density", "program": "our DFT code", "known_error": "In our tests on over 100 crystals, our DFT code's and VASP's mean charges of an element differed by 0.01 e in the median, and by about 0.3 e at most, in perchlorates, where our DFT code's match a calculation with all the electrons."}, "notes": ["Sites are numbered by element in the order of the structure's list, and are given only where an element's atoms differ by 0.05 e or more.", "A Bader charge is not an oxidation state: in a salt it's usually smaller, and in an alloy it also counts how the atoms share the space.", "Our own script averages the atoms' charges, and gives any maximum of the density on a bond between two like atoms of a non-metal or metalloid to those atoms.", "The values leave out spin–orbit coupling.", "The remaining notes are on the crystal's structure and ground state.", "Few compounds of Pa have been made, so a missing competing phase is likelier than usual.", "In our tests on oxides, the gap in r²SCAN with a U missed measured ones by 0.5 eV on average, and was about as often too wide as too narrow.", "r²SCAN+U can choose the wrong magnetic order, or give one to a crystal that really has none.", "With a U, an order of the d orbitals can distort a crystal far more than it really does."], "caution": "The crystal's structure or ground state is in some doubt; see the notes after the results.", "structure": {"cell": {"a": 10.07, "b": 5.803, "c": 7.18, "beta": 90.04}, "sites": [["Ba", "2a", 0, 0, 0], ["Ba", "2a", 0.3312, 0, 0.3185], ["Ba", "2a", 0.6643, 0, 0.637], ["Pa", "2a", 0.3327, 0, 0.8185], ["V", "2a", 0.0005, 0, 0.4696], ["V", "2a", 0.6668, 0, 0.171], ["O", "2a", 0.1617, 0, 0.6417], ["O", "2a", 0.5099, 0, 0.9958], ["O", "2a", 0.8193, 0, 0.3063], ["O", "4b", 0.0787, 0.2521, 0.3164], ["O", "4b", 0.2445, 0.2586, 0.9964], ["O", "4b", 0.4179, 0.2617, 0.6391]], "relaxed_in": "r²SCAN+U (U = 1 eV on V)", "starting_structure": "a calculated one from the Alexandria database"}, "values": {"mean_charges_e": {"Ba": 1.58, "Pa": 2.83, "V": 2.08, "O": -1.3}, "charges_of_unlike_sites_e": {"V1": 1.98, "V2": 2.17, "O1": -1.31, "O2": -1.31, "O3": -1.24, "O4": -1.31, "O5": -1.3, "O6": -1.31}, "mean_basin_volumes_Å3": {"Ba": 21.6, "Pa": 14.8, "V": 7.5, "O": 12.8}}, "ground_state": {"method": "r²SCAN+U", "program": "our DFT code", "energy_above_hull_meV_per_atom": 20, "magnetic_order": "ferromagnetic"}, "notes_on_the_results": {"notes": ["The remaining notes are on the crystal's structure and ground state.", "The crystal's relaxation began in space group P-3m1 with 15 atoms in the primitive cell, and didn't keep that symmetry.", "The lowest calculated mixture of competing phases rests on the fitted energy of V, with which that metal's compounds are usually off by 0.1 eV for each of its atoms, and seldom by over 0.3. Alloys and other metal-rich compounds of V are left out in r²SCAN+U, and one of them might lower the mixture."]}, "run_times": {"this_property": ["Our DFT code, r²SCAN+U single point with Bader charges (30 atoms, 288 k-points, spin-polarised): 13 min on 16 vCPUs (Intel Xeon)."]}}